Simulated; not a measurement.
{"conductor": "Cu (fcc)", "boundary": "Σ3 (111)[1-10] symmetric tilt boundary (the coherent twin)", "disorientation_deg": 60.0, "guest": "Ru", "series": ["The resistance that guests add to the Σ3 (111)[1-10] symmetric tilt boundary of Cu (fcc)", "The resistance that Ru adds to conductors' grain boundaries"], "method": "Landauer transmission at zero bias between two semi-infinite perfect crystals, from plane-wave PAW DFT in our DFT code, in r²SCAN, PBEsol and LAK (the meta-GGA of Lebeda, Aschebrock and Kümmel), all on one structure. The junction's potential comes from a slab of 69 atoms, with about 15 Å or more of each crystal, k-points that span 38 Å or more, a Gaussian smearing of 0.1 eV and no search for lower electronic states. Each crystal's potential comes from a bulk run of its own. The plane waves fade out smoothly around 450 eV in r²SCAN, 360 eV in PBEsol and 570 eV in LAK. The conductance per area, G, is averaged over the electrons' energies at 300 K, with the atoms at rest, and is summed over 971 inequivalent k-points in r²SCAN, which the program refined. With G₁ and G₂ the perfect crystals' ballistic conductances, the specific resistance is 1/G − (1/G₁ + 1/G₂)/2, a formula that takes the arriving electrons' directions to be randomised. 1 fΩ m² is 10⁻¹⁵ Ω m². Those sizes and methods are of the cell with 6.02 guests per nm². The clean boundary has the same cutoffs, in its own repeat.", "structure_found_by": "The clean boundary is flat, ordered and at 0 K. 3,379 trials on interatomic potentials, ranked by the learned potential PET-MAD, proposed its forms. r²SCAN relaxed the best in a periodic bicrystal, whose boundaries are about 12 Å apart, and this is the lowest that ended soundly, or the simplest that ties with it. It was then set between two perfect crystals at r²SCAN's lattice, which were held at the offset of that bicrystal's grains, and r²SCAN relaxed the 19 Å between them again, in a slab with about 7 Å or more of each. At 1.51 guests per nm², a learned potential proposed the guest's sites, r²SCAN relaxed 2 of them, and the lowest sound one was taken. Each denser cell starts from that site in a smaller repeat, with no new search, so it needn't be the lowest form at its coverage, and whether it would form wasn't calculated. Every cell was relaxed as a bicrystal with guests at one of its two boundaries, whose grains could part and slide, and then between perfect crystals as the clean one was. The guests are an ordered array, and not a random one. The dilute guest had no moment over 0.1 μB, so no cell has spin.", "tests": "On 15 ordered grain boundaries in 11 conductors, 25 Å of each crystal in the slab changed the resistance by at most 0.5%. Relaxing a region about 10 Å thicker around each of those boundaries changed its resistance by at most 2%. As a second code, SIESTA with TBtrans repeated 200 of our smaller ordered boundaries in PBEsol, on the same structures and by the same formula. Of those, 95 had a guest, and 183 were drawn at random. It gave no result on 2 more. Our DFT code's whole resistance differed from SIESTA's by a median 1.3%, and by at most 20%. In seven null tests, in which the guest was the host's own atom in a shaken supercell, the resistance came within 1.5% of the clean boundary's, and our margin for a real change is twice that. Without the refined run, what the guests add in the main method moved by a median 0.2% of the clean boundary's resistance, and by at most 3%, in 51 cells of 19 cases. A null test at copper's coherent twin was then 3.6% off, so without that run the margin is 7% at a boundary that reflects under a tenth.", "lab_check": "We found no usable measurement of what a known amount of an impurity adds to a boundary's resistance. On elemental metals' clean boundaries this method missed its lab check, as in earlier studies, since real polycrystals resisted up to several times as much.", "the_dilute_site": {"about": "In r²SCAN, PBEsol and RPBE, on r²SCAN's structures, scaled to each method's lattice, at a fixed length and at 0 K. A negative energy favours the boundary over the guest's lowest site in the bulk. In 20 tests, twice the area moved such an energy by about 0.04 eV on average (3 to 6% of the mean size), and by 0.2 eV at most. The lab check above isn't of these energies.", "sort": "in place of Cu", "distance_from_the_boundary's_plane_A": 2.07, "segregation_energy_eV": {"r²SCAN": 0.05, "PBEsol": 0.05, "RPBE": 0.03}}, "by_coverage": [{"guests_per_nm2": 1.51, "guests'_spacing_along_their_rows_and_between_those_A": [8.8, 7.6], "doubts": ["Some of these results are doubtful; see the notes after them."], "results": {"r²SCAN": {"specific_resistance_fOhm_m2": 0.221, "conductance_per_fOhm_m2": 0.8949, "perfect_crystal's_ballistic_conductance_per_fOhm_m2": 1.12, "percent_of_channels_reflected": 19.8, "program's_estimate_of_the_k_sum's_error_in_the_conductance_percent": 0.4}, "PBEsol": {"specific_resistance_fOhm_m2": 0.223, "conductance_per_fOhm_m2": 0.8924, "perfect_crystal's_ballistic_conductance_per_fOhm_m2": 1.11, "percent_of_channels_reflected": 19.9, "program's_estimate_of_the_k_sum's_error_in_the_conductance_percent": 0.4}, "LAK": {"specific_resistance_fOhm_m2": 0.22, "conductance_per_fOhm_m2": 0.8952, "perfect_crystal's_ballistic_conductance_per_fOhm_m2": 1.11, "percent_of_channels_reflected": 19.7, "program's_estimate_of_the_k_sum's_error_in_the_conductance_percent": 0.4}}, "clean_boundary's_specific_resistance_fOhm_m2": {"r²SCAN": 0.0251, "PBEsol": 0.0267, "LAK": 0.0257}, "added_resistance_fOhm_m2": {"r²SCAN": 0.196, "PBEsol": 0.196, "LAK": 0.194}, "added_as_percent_of_the_clean": {"r²SCAN": 781, "PBEsol": 735, "LAK": 757}, "agreement": "All 3 methods with a value have it raise the resistance, by 735% to 781%.", "in_r²SCAN": {"guest's_neighbours_within_1.25_times_its_shortest_bonds_A": {"Cu": [2.55, 2.55, 2.55, 2.55, 2.55, 2.55, 2.55, 2.55, 2.55, 2.56, 2.56, 2.56]}, "widening_over_the_clean_boundary_A": 0.03, "grains'_slide_from_the_start_A": 0.0, "largest_change_in_a_distance_under_3.5_A_from_the_start_A": 0.01, "guest's_Bader_charge_e": -0.24}, "notes_on_the_results": {"doubts": ["In r²SCAN and PBEsol and LAK this cell or the clean one lacks the second, refined self-consistent run, so their difference is less sure."]}}, {"guests_per_nm2": 3.01, "guests'_spacing_along_their_rows_and_between_those_A": [5.1, 6.6], "doubts": ["Some of these results are doubtful; see the notes after them."], "results": {"r²SCAN": {"specific_resistance_fOhm_m2": 0.455, "conductance_per_fOhm_m2": 0.7402, "perfect_crystal's_ballistic_conductance_per_fOhm_m2": 1.12, "percent_of_channels_reflected": 33.7, "program's_estimate_of_the_k_sum's_error_in_the_conductance_percent": 0.5}, "PBEsol": {"specific_resistance_fOhm_m2": 0.458, "conductance_per_fOhm_m2": 0.7378, "perfect_crystal's_ballistic_conductance_per_fOhm_m2": 1.11, "percent_of_channels_reflected": 33.8, "program's_estimate_of_the_k_sum's_error_in_the_conductance_percent": 0.5}, "LAK": {"specific_resistance_fOhm_m2": 0.451, "conductance_per_fOhm_m2": 0.7422, "perfect_crystal's_ballistic_conductance_per_fOhm_m2": 1.12, "percent_of_channels_reflected": 33.5, "program's_estimate_of_the_k_sum's_error_in_the_conductance_percent": 0.5}}, "clean_boundary's_specific_resistance_fOhm_m2": {"r²SCAN": 0.0251, "PBEsol": 0.0267, "LAK": 0.0257}, "added_resistance_fOhm_m2": {"r²SCAN": 0.43, "PBEsol": 0.431, "LAK": 0.425}, "added_as_percent_of_the_clean": {"r²SCAN": 1710, "PBEsol": 1619, "LAK": 1656}, "agreement": "All 3 methods with a value have it raise the resistance, by 1619% to 1710%.", "in_r²SCAN": {"guest's_neighbours_within_1.25_times_its_shortest_bonds_A": {"Cu": [2.53, 2.53, 2.54, 2.54, 2.55, 2.55, 2.56, 2.56, 2.56, 2.56, 2.57, 2.57]}, "widening_over_the_clean_boundary_A": 0.07, "grains'_slide_from_the_start_A": 0.01, "largest_change_in_a_distance_under_3.5_A_from_the_start_A": 0.07, "guest's_Bader_charge_e": -0.25}, "notes_on_the_results": {"doubts": ["In r²SCAN and PBEsol and LAK this cell or the clean one lacks the second, refined self-consistent run, so their difference is less sure."]}}, {"guests_per_nm2": 6.02, "guests'_spacing_along_their_rows_and_between_those_A": [4.4, 3.8], "doubts": ["Some of these results are doubtful; see the notes after them."], "results": {"r²SCAN": {"specific_resistance_fOhm_m2": 0.72, "conductance_per_fOhm_m2": 0.6187, "perfect_crystal's_ballistic_conductance_per_fOhm_m2": 1.12, "percent_of_channels_reflected": 44.5, "program's_estimate_of_the_k_sum's_error_in_the_conductance_percent": 0.4}, "PBEsol": {"specific_resistance_fOhm_m2": 0.721, "conductance_per_fOhm_m2": 0.6177, "perfect_crystal's_ballistic_conductance_per_fOhm_m2": 1.11, "percent_of_channels_reflected": 44.6, "program's_estimate_of_the_k_sum's_error_in_the_conductance_percent": 0.4}, "LAK": {"specific_resistance_fOhm_m2": 0.705, "conductance_per_fOhm_m2": 0.6244, "perfect_crystal's_ballistic_conductance_per_fOhm_m2": 1.12, "percent_of_channels_reflected": 44.0, "program's_estimate_of_the_k_sum's_error_in_the_conductance_percent": 0.5}}, "clean_boundary's_specific_resistance_fOhm_m2": {"r²SCAN": 0.0251, "PBEsol": 0.0267, "LAK": 0.0257}, "added_resistance_fOhm_m2": {"r²SCAN": 0.695, "PBEsol": 0.695, "LAK": 0.679}, "added_as_percent_of_the_clean": {"r²SCAN": 2766, "PBEsol": 2607, "LAK": 2646}, "agreement": "All 3 methods with a value have it raise the resistance, by 2607% to 2766%.", "in_r²SCAN": {"guest's_neighbours_within_1.25_times_its_shortest_bonds_A": {"Cu": [2.53, 2.53, 2.53, 2.53, 2.53, 2.53, 2.58, 2.58, 2.58, 2.58, 2.58, 2.58]}, "widening_over_the_clean_boundary_A": 0.13, "grains'_slide_from_the_start_A": 0.01, "largest_change_in_a_distance_under_3.5_A_from_the_start_A": 0.07, "guest's_Bader_charge_e": -0.24}, "notes_on_the_results": {"doubts": ["In r²SCAN and PBEsol and LAK this cell or the clean one lacks the second, refined self-consistent run, so their difference is less sure."]}}], "the_boundary": {"about": "In r²SCAN, for the clean boundary in the periodic bicrystal. A bond joins atoms within 3.05 Å. An atom is disturbed if its neighbours lie, as a root mean square, over a tenth of the shortest bond from their places in either grain. So small an energy is sensitive to the k-points. ", "lattice_constants_A": [3.576, 3.576, 3.576], "energy_J_m2": 0.024, "excess_volume_A3_per_A2": 0.0, "repeat's_area_A2": 5.5, "the_boundary's_plane_is": "a mirror", "disturbed_atoms_per_nm2": 18.1, "net_bonds_missing_per_nm2": 0.0, "shortest_distances_A": {"bicrystal": {"Cu–Cu": 2.53}, "bulk": {"Cu–Cu": 2.53}}}, "structure_at_6.02_guests_per_nm2": {"guest's_place_among_the_atoms_between_counted_from_0": 9, "repeat_in_the_plane_A": [[3.7926, 2.1896, 0.0], [-3.7926, 2.1896, 0.0]], "lower_crystal": {"fills_the_heights_below_A": 3.09, "vectors_A": [[1.2642, -2.1896, 0.0], [2.5284, 0.0, 0.0], [1.2642, -0.7299, 2.0644]], "atoms_A": [["Cu", -0.009, 2.196, 6.187]]}, "atoms_between_A": [["Cu", -1.273, 2.926, 4.115], ["Cu", 1.255, 2.926, 4.127], ["Cu", -0.009, 0.737, 4.127], ["Cu", -0.01, 2.197, 6.188], ["Cu", -2.536, 2.197, 6.188], ["Cu", 2.52, 2.195, 6.188], ["Cu", 1.247, 1.472, 8.252], ["Cu", 0.0, 3.661, 8.252], ["Cu", -1.273, 1.457, 8.252], ["Ru", -1.273, 2.926, 10.367], ["Cu", 1.255, 2.926, 10.374], ["Cu", -0.009, 0.736, 10.374], ["Cu", -0.005, 2.193, 12.494], ["Cu", -2.543, 2.193, 12.494], ["Cu", 2.519, 2.202, 12.494], ["Cu", -1.274, 2.926, 14.546], ["Cu", 1.255, 2.926, 14.569], ["Cu", -0.009, 0.736, 14.569], ["Cu", -0.013, 3.654, 16.626], ["Cu", 1.258, 1.464, 16.626], ["Cu", -1.274, 1.47, 16.626], ["Cu", -0.006, 2.194, 18.691], ["Cu", -2.541, 2.194, 18.691], ["Cu", 2.519, 2.2, 18.691], ["Cu", -1.273, 2.926, 20.747], ["Cu", -0.009, 0.736, 20.757], ["Cu", 1.255, 2.926, 20.757]], "upper_crystal": {"fills_the_heights_above_A": 21.787, "vectors_A": [[-1.2642, 2.1896, 0.0], [-2.5284, 0.0, 0.0], [-1.2642, 0.7299, 2.0644]], "atoms_A": [["Cu", -0.009, 2.196, 18.69]]}}, "notes_on_the_results": {"doubts": ["In r²SCAN the guest hardly binds to this boundary, if at all, so it wouldn't gather there. Its site lies 2.1 Å from the plane."]}, "run_times": ["r²SCAN relaxation between two leads, in our DFT code, 2 runs (15 to 45 atoms): 8 to 51 s each on 16 vCPUs (AMD EPYC).", "r²SCAN relaxation of a bicrystal and its third vector, in our DFT code (144 atoms): 323 s on 32 vCPUs (Intel Xeon).", "r²SCAN relaxation of a bicrystal and its third vector, in our DFT code (144 atoms): 11 s on one H200.", "r²SCAN relaxation between two leads, in our DFT code, 2 runs (90 to 180 atoms): 117 to 645 s each on 32 vCPUs (AMD EPYC 9755, Intel Xeon).", "r²SCAN transmission in our DFT code (276 atoms): 280 s on one H100.", "PBEsol transmission in our DFT code (276 atoms): 217 s on one H100.", "LAK transmission in our DFT code, in which at least one calculation stopped for want of memory (276 atoms): 3,451 s on 32 vCPUs (Intel Xeon).", "LAK transmission in our DFT code (276 atoms): 483 s on one H100.", "r²SCAN transmission in our DFT code, 2 runs (23 to 69 atoms): 49 to 2,045 s each on 16 vCPUs (AMD EPYC, Intel Xeon Platinum 8259CL).", "PBEsol transmission in our DFT code, 2 runs (23 to 69 atoms): 35 to 630 s each on 16 vCPUs (AMD EPYC, Intel Xeon).", "LAK transmission in our DFT code, 2 runs (23 to 69 atoms): 79 to 1,110 s each on 16 vCPUs (Intel Xeon).", "r²SCAN relaxation of a bicrystal and its third vector, in our DFT code, 4 runs (36 to 72 atoms): 10 to 91 s each on 16 vCPUs (AMD EPYC).", "r²SCAN transmission in our DFT code (138 atoms): 773 s on 32 vCPUs (AMD EPYC).", "PBEsol transmission in our DFT code (138 atoms): 1,659 s on 32 vCPUs (Intel Xeon).", "LAK transmission in our DFT code (138 atoms): 2,252 s on 32 vCPUs (AMD EPYC 9755)."]}